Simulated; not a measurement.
{"formula": "Ce2Pt2Pb", "space_group": "P4/mbm", "property": "Bader charges", "method": {"name": "r²SCAN, with Bader's analysis of the density", "program": "our DFT code", "known_error": "In our tests on over 100 crystals, our DFT code's and VASP's mean charges of an element differed by 0.01 e in the median, and by about 0.3 e at most, in perchlorates, where our DFT code's match a calculation with all the electrons."}, "notes": ["A Bader charge is not an oxidation state: in a salt it's usually smaller, and in an alloy it also counts how the atoms share the space.", "Our own script averages the atoms' charges, and gives any maximum of the density on a bond between two like atoms of a non-metal or metalloid to those atoms.", "Electrons between the atoms, as in an electride, count as an atom's unless the density has a maximum there.", "The values leave out spin–orbit coupling.", "The remaining notes are on the crystal's structure and ground state.", "r²SCAN leaves the 4f electron of trivalent Ce at the Fermi level, which can make an insulator a metal. A partly filled 4f shell has several states in r²SCAN, and a calculation can end in one that is up to 0.1 eV per atom above the lowest.", "r²SCAN can give a metal moments that are too large, or that the real one lacks, and can choose the wrong order."], "caution": "The crystal's structure or ground state is in some doubt; see the notes after the results.", "values": {"mean_charges_e": {"Ce": 1.53, "Pt": -1.34, "Pb": -0.39}, "mean_basin_volumes_Å3": {"Ce": 20.0, "Pt": 25.6, "Pb": 29.2}}, "structure": {"cell": {"a": 7.98, "c": 3.783}, "sites": [["Ce", "4g", 0.1752, 0.6752, 0], ["Pt", "4h", 0.3741, 0.8741, 0.5], ["Pb", "2b", 0, 0, 0.5]], "relaxed_in": "r²SCAN", "starting_structure": "a calculated one from the Alexandria database"}, "ground_state": {"method": "r²SCAN", "program": "our DFT code", "energy_above_hull_meV_per_atom": 0, "magnetic_order": "antiferromagnetic", "kind_of_order_is_decided_in_this_method": false}, "notes_on_the_results": {"notes": ["The remaining notes are on the crystal's structure and ground state.", "The magnetic order is undecided, since the lowest states are too close to rank with confidence.", "In its magnetic order, a distortion shifts atoms by up to 0.01 Å, which is averaged out in the structure that is given."]}, "run_times": {"this_property": ["Our DFT code, r²SCAN single point with Bader charges (10 atoms, 400 k-points, spin-polarised): 9.1 min on 16 vCPUs (Intel Xeon)."]}}